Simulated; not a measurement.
{"formula": "Li3Nb4O12", "space_group": "P1", "property": "lattice thermal conductivity", "of": {"temperature_K": 300}, "method": {"name": "harmonic phonons by finite displacements in r²SCAN", "program": "Our DFT code for the forces and phonopy 4.13 for the interpolation, with our own scripts for the force constants and sums", "known_error": "In our tests of r²SCAN, 11 of 136 crystals with a measured structure had an imaginary mode, and in 7 crystals whose lowest mode was at 20i to 73i cm⁻¹, VASP's lay within 9 cm⁻¹ of it."}, "notes": ["Wavevectors q are in the reciprocal axes of the conventional cell.", "The remaining notes are on the crystal's structure and ground state.", "Where the moments lie on non-metals, the gap in r²SCAN can be far narrower than a hybrid functional's.", "r²SCAN can choose the wrong magnetic order, or give one to a crystal that really has none."], "caution": "The crystal's structure or ground state is in some doubt; see the notes after the results.", "structure": {"cell": {"a": 5.143, "b": 5.173, "c": 9.713, "alpha": 75.17, "beta": 75.68, "gamma": 60.61}, "sites": [["Li", "1a", 0, 0, 0], ["Li", "1a", 0.2585, 0.2605, 0.241], ["Li", "1a", 0.7341, 0.7716, 0.742], ["Nb", "1a", 0.0667, 0.1507, 0.6737], ["Nb", "1a", 0.34, 0.3749, 0.9183], ["Nb", "1a", 0.6149, 0.6181, 0.1674], ["Nb", "1a", 0.8779, 0.8717, 0.404], ["O", "1a", 0.0701, 0.4904, 0.5645], ["O", "1a", 0.0905, 0.7402, 0.8201], ["O", "1a", 0.2408, 0.8651, 0.3079], ["O", "1a", 0.3357, 0.1062, 0.8184], ["O", "1a", 0.3515, 0.5953, 0.0679], ["O", "1a", 0.4883, 0.8896, 0.5726], ["O", "1a", 0.6011, 0.9837, 0.0634], ["O", "1a", 0.6084, 0.2311, 0.3081], ["O", "1a", 0.7255, 0.3588, 0.8178], ["O", "1a", 0.8617, 0.6032, 0.3104], ["O", "1a", 0.8645, 0.0647, 0.5706], ["O", "1a", 0.9879, 0.3522, 0.066]], "relaxed_in": "r²SCAN", "starting_structure": "a calculated one from the Alexandria database"}, "values": {"conductivity_W_per_m_K": null}, "ground_state": {"method": "r²SCAN", "program": "our DFT code", "energy_above_hull_meV_per_atom": 87, "magnetic_order": "antiferromagnetic", "kind_of_order_is_decided_in_this_method": false}, "notes_on_the_results": {"notes": ["No conductivity was calculated, since the Boltzmann equation needs every phonon to be real.", "There are imaginary modes at 1 of the 8 wavevectors that were calculated. The lowest calculated mode is 18i cm⁻¹ at q = (1/2, 0, 0). It has 54% of its kinetic energy on Nb and 39% on O. O moves furthest. So the crystal would probably distort at 0 K, unless zero-point motion prevents it. Heat can make such a structure stable, which harmonic phonons can't show. The interpolation between the waves goes down to 72i cm⁻¹, which may be its own error.", "The remaining notes are on the crystal's structure and ground state.", "The crystal's relaxation began in space group R3 with 19 atoms in the primitive cell, and didn't keep that symmetry.", "Against the structure on which the magnetic orders were first compared, the lowest one's relaxation strains the crystal by up to 1.3% and shifts atoms by up to 0.19 Å."]}, "run_times": {"this_property": ["Our DFT code, r²SCAN single point, 514 runs (spin-polarised): from 74 s (38 atoms, 128 k-points) to 7.7 min (76 atoms, 64 k-points) on 16 vCPUs (AMD EPYC), summing to 29 h.", "Our DFT code, PBEsol single point, 2 runs (38 atoms, spin-polarised): 16 s (24 k-points) and 2.1 min (240 k-points) on 16 vCPUs (AMD EPYC).", "Our DFT code, PBEsol relaxation, 3 runs (38 atoms, spin-polarised): from 71 s (96 k-points, 6 steps) to 2.4 min (54 k-points, 13 steps) on 16 vCPUs (AMD EPYC), summing to 5.9 min.", "Our DFT code, PBEsol single point with band energies (38 atoms, 240 k-points, bands at 319 k-points, spin-polarised): 5.0 min on 16 vCPUs (AMD EPYC).", "phonopy, phonon spectrum and thermal properties from given force constants (19 atoms): 3 s on 4 vCPUs (AMD EPYC).", "phonopy, phonon density of states from given force constants (19 atoms): 2 s on 4 vCPUs (AMD EPYC).", "Together these used 467 vCPU-hours."]}}